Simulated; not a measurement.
{"material": "amorphous SiO₂/largely crystalline HfO₂ with an oxide layer of 50% Ga and 50% V", "family": "dipole layers between amorphous silica and largely crystalline hafnia", "design": {"dopant": "V", "codopant": "Ga", "share": 50}, "added_cations_1e14_per_cm2": {"Ga": 3.63, "V": 3.63}, "method": "Learned potentials made this structure. NEP89 quenched the two films, and PET-MAD relaxed them, and then, with every mass set to 25 u, melted the middle of the stack at 5000 K, held it at 3200 K for 4.5 ps, cooled it to 1400 K in 9 ps and then to 100 K, and relaxed it. r²SCAN at 500 eV (PAW, Γ point, dipole correction) then relaxed it for up to 12 steps, towards 0.12 eV/Å. Atoms tagged 0 stayed where the potentials put them, and those tagged 2 moved as one body. The undoped stacks' and crystalline oxides' values were calculated beforehand in the DFT code, with the same PAW files. A threshold shift is the vacuum step of a blank, which is the same stack with a layer of HfO₂, less this stack's.", "check_against_measurements": "This method missed its check: for six elements, differences between mean shifts were 0.32 V off, where 0.25 was allowed and predicting no change gives 0.44. That supports a large change's direction, and not its size. The other quantities are unchecked. No measured shift was compared for Ga. No measured shift was compared for V.", "limits": "There is no silicon channel, gate metal or fixed charge, and the layer was put at the interface by hand. The potentials have no explicit long-range electrostatics. PET-MAD's energies favour large dipoles more than r²SCAN's do, so it probably exaggerates differences between layers. The slab's free faces can set its gap. The melt's height is fixed by an assumed volume for each oxide, which the added thickness mostly repeats.", "note": "This is one small glass. Its step scatters from glass to glass by 0.6 to 1.2 V, depending on the layer, so only the mean of many is a prediction. A state's shares are as the DFT code divides it among the atoms, and another division would give other shares.", "zero_of_the_shifts": "The blank only adds HfO₂ to HfO₂, which should shift nothing, yet its vacuum step lies 0.26 ± 0.05 V from that of the stack with no layer, for an unknown cause. So the zero of these shifts is unsure by about that much, and those from the blank were mostly more negative than the measured ones. This layer's mean shift is negative from the blank and positive from the stack with no layer, so the calculation doesn't show which way it moves a threshold.", "threshold_shift_of_all_cells_V": {"mean": -0.063, "standard_error": 0.073, "cells": 124, "mean_from_the_stack_with_no_layer": 0.216}, "r2SCAN": {"vacuum_step_hafnia_less_silica_eV": -1.706, "slab_gap_eV": 1.896, "highest_filled_state_shares": {"O": 0.95, "Si": 0.0, "Hf": 0.04, "Ga": 0.0, "V": 0.0}, "lowest_empty_state_shares": {"O": 0.25, "Si": 0.0, "Hf": 0.03, "Ga": 0.0, "V": 0.72}, "threshold_shift_V": -0.238, "largest_force_left_eV_per_angstrom": 0.057, "dopants": {"Ga": {"effective_coordination_number": 4.44, "oxygen_bond_angstrom": 1.915, "share_of_its_oxygens_on_Si": 0.69, "share_of_its_oxygens_on_Hf": 0.31}, "V": {"effective_coordination_number": 3.7, "oxygen_bond_angstrom": 1.727, "share_of_its_oxygens_on_Si": 0.2, "share_of_its_oxygens_on_Hf": 0.6}}, "Si_O_Si_bridges": 40, "oxygens_on_one_Si": 16, "O_O_bonds": 0}, "structure_from_the_learned_potentials": {"cell_angstrom": [10.5, 10.5, 29.0], "elements": "O O O O O Si Si O Si Si Si Si O O O O O O Si O O O Si O Si Si O Si Si O O O O O O Si O O O O Si O O O O Si Si Si O O O Si Si Si O O O O O O O Si O O O Si O O Si Si O O Hf Hf O Hf Hf O Hf O O O O O Hf O O O O Hf O O Hf Hf Hf Hf Hf O Hf O O Hf Hf O O O O O O O O Hf O O Hf O Hf O O O O O Hf O O Hf O O O O O Hf O O O O Hf O Hf O O O Hf O O Ga Ga O V Ga V O O V O O Ga O O O O V O O O O O O", "tags": "111000101010110100111100010011000101110011101011010100111101110001110000212121122211121111122121111122212111222222222221211111122122211121121222111111111111111111111111", "positions_angstrom": [[8.694, 10.248, 10.557], [1.677, 7.641, 10.037], [9.675, 4.678, 13.276], [3.056, 2.138, 5.177], [9.836, 2.84, 7.469], [6.588, 8.017, 8.426], [6.553, 9.905, 14.942], [6.633, 6.939, 7.222], [2.978, 8.194, 9.285], [5.746, 5.693, 6.734], [6.608, 3.204, 13.059], [9.728, 3.36, 5.915], [0.658, 6.786, 13.359], [1.775, 0.661, 11.405], [7.892, 8.933, 8.272], [3.058, 2.942, 10.577], [4.562, 0.267, 6.344], [6.863, 2.815, 7.409], [5.175, 6.738, 10.68], [0.801, 3.112, 11.809], [1.107, 9.3, 13.227], [6.461, 7.09, 9.753], [1.737, 2.535, 6.01], [1.404, 1.349, 7.086], [3.181, 6.99, 6.59], [0.313, 6.878, 9.571], [0.522, 5.616, 8.419], [4.098, 9.515, 7.211], [1.214, 8.034, 14.223], [3.75, 8.591, 12.685], [2.936, 9.624, 8.362], [5.341, 8.984, 8.1], [10.031, 4.957, 6.04], [1.807, 1.059, 16.44], [1.696, 6.51, 6.188], [1.612, 2.191, 10.789], [4.155, 7.947, 10.37], [2.018, 1.191, 13.883], [3.284, 7.019, 8.224], [5.412, 4.876, 8.095], [7.032, 6.301, 13.017], [0.715, 1.895, 9.477], [6.324, 2.942, 14.6], [1.871, 3.975, 6.779], [4.604, 5.208, 10.751], [6.883, 3.196, 5.815], [4.534, 3.551, 10.882], [1.121, 0.35, 12.846], [3.531, 8.483, 6.088], [0.411, 2.934, 14.941], [0.426, 2.668, 5.054], [1.825, 2.084, 15.205], [5.512, 3.273, 8.21], [0.095, 1.511, 8.042], [10.009, 8.259, 9.17], [5.792, 7.072, 12.184], [10.235, 6.139, 10.914], [6.051, 0.641, 15.84], [6.562, 4.777, 5.685], [6.417, 6.749, 14.429], [8.502, 6.902, 12.713], [9.079, 9.635, 9.082], [9.449, 0.382, 7.944], [4.343, 6.039, 6.009], [8.344, 2.953, 5.207], [9.932, 6.081, 12.525], [5.187, 2.987, 12.254], [3.832, 5.995, 13.681], [0.892, 5.282, 6.88], [4.426, 1.811, 5.968], [4.299, 2.592, 7.391], [5.72, 2.302, 5.12], [7.314, 1.906, 23.515], [0.425, 2.969, 19.828], [2.062, 0.763, 23.935], [0.305, 8.582, 19.85], [3.814, 1.913, 23.515], [10.291, 5.896, 17.994], [10.1, 4.417, 16.308], [2.059, 6.017, 23.943], [0.311, 3.166, 21.936], [9.062, 8.456, 23.884], [9.08, 9.767, 20.319], [9.653, 0.244, 16.2], [4.217, 2.744, 19.684], [5.566, 0.763, 23.938], [4.667, 6.761, 19.46], [1.851, 7.242, 19.449], [0.237, 1.148, 18.551], [5.308, 5.416, 18.116], [8.58, 5.621, 15.964], [0.309, 5.692, 22.128], [3.809, 7.167, 23.513], [2.376, 0.548, 18.24], [9.062, 9.824, 22.406], [7.233, 0.104, 19.806], [7.326, 3.464, 19.751], [8.471, 7.792, 17.62], [3.282, 5.17, 15.421], [9.194, 4.189, 20.261], [9.059, 6.015, 23.946], [0.311, 1.909, 23.516], [5.563, 9.828, 22.41], [5.522, 4.331, 20.274], [5.561, 6.019, 23.942], [2.325, 1.915, 19.796], [2.689, 7.83, 14.923], [3.546, 9.26, 17.923], [7.314, 0.441, 22.118], [5.561, 3.205, 23.89], [9.062, 3.201, 23.898], [2.061, 9.83, 22.406], [2.058, 8.458, 23.879], [0.311, 8.418, 21.926], [7.312, 7.164, 23.515], [0.311, 0.445, 22.12], [9.061, 4.574, 22.423], [7.321, 3.164, 21.937], [5.558, 8.459, 23.885], [5.883, 7.178, 17.088], [3.812, 8.419, 21.926], [6.01, 1.735, 20.042], [1.91, 5.461, 18.416], [0.698, 3.716, 18.0], [7.062, 10.198, 13.419], [5.297, 2.519, 16.286], [8.915, 2.727, 16.981], [7.316, 8.413, 21.928], [3.81, 5.691, 22.13], [3.456, 6.436, 17.099], [3.815, 0.445, 22.122], [5.562, 4.579, 22.42], [2.063, 3.204, 23.89], [1.416, 5.267, 16.128], [8.558, 1.822, 19.478], [3.592, 4.265, 18.455], [0.31, 7.166, 23.512], [6.16, 3.276, 17.96], [3.792, 8.379, 19.824], [9.06, 0.758, 23.936], [9.322, 7.1, 20.079], [7.313, 5.691, 22.129], [2.059, 4.577, 22.419], [3.813, 3.166, 21.933], [7.39, 5.407, 18.716], [7.374, 7.029, 16.001], [8.288, 0.448, 12.241], [0.132, 9.079, 17.882], [9.538, 9.102, 16.534], [4.292, 8.12, 16.67], [8.816, 6.441, 18.65], [4.065, 1.586, 17.916], [5.519, 2.907, 9.756], [4.433, 7.648, 13.727], [10.043, 0.909, 12.948], [1.717, 4.504, 20.25], [9.991, 2.9, 13.038], [5.116, 8.9, 15.037], [3.164, 3.052, 15.375], [7.749, 8.917, 15.597], [6.981, 4.746, 12.677], [9.169, 1.27, 17.771], [2.025, 9.726, 20.158], [7.954, 2.332, 12.527], [5.506, 9.58, 20.213], [0.036, 8.294, 15.385], [7.882, 0.028, 17.918], [5.03, 4.628, 16.171]]}, "structure_after_r2SCAN": {"cell_angstrom": [10.5, 10.5, 29.0], "elements": "O O O O O Si Si O Si Si Si Si O O O O O O Si O O O Si O Si Si O Si Si O O O O O O Si O O O O Si O O O O Si Si Si O O O Si Si Si O O O O O O O Si O O O Si O O Si Si O O Hf Hf O Hf Hf O Hf O O O O O Hf O O O O Hf O O Hf Hf Hf Hf Hf O Hf O O Hf Hf O O O O O O O O Hf O O Hf O Hf O O O O O Hf O O Hf O O O O O Hf O O O O Hf O Hf O O O Hf O O Ga Ga O V Ga V O O V O O Ga O O O O V O O O O O O", "tags": "111000101010110100111100010011000101110011101011010100111101110001110000212121122211121111122121111122212111222222222221211111122122211121121222111111111111111111111111", "positions_angstrom": [[8.713, 10.285, 10.537], [1.674, 7.651, 10.028], [9.751, 4.808, 13.362], [3.056, 2.138, 5.177], [9.836, 2.84, 7.469], [6.588, 8.017, 8.426], [6.515, 10.106, 14.846], [6.633, 6.939, 7.222], [2.974, 8.198, 9.278], [5.746, 5.693, 6.734], [6.685, 3.34, 13.038], [9.728, 3.36, 5.915], [0.74, 6.907, 13.322], [1.791, 0.744, 11.334], [7.892, 8.933, 8.272], [3.066, 3.023, 10.618], [4.562, 0.267, 6.344], [6.863, 2.815, 7.409], [5.189, 6.752, 10.652], [0.769, 3.19, 11.772], [1.212, 9.393, 13.132], [6.478, 7.078, 9.734], [1.737, 2.535, 6.01], [1.404, 1.349, 7.086], [3.181, 6.99, 6.59], [0.315, 6.88, 9.564], [0.522, 5.616, 8.419], [4.098, 9.515, 7.211], [1.25, 8.182, 14.184], [3.904, 8.801, 12.604], [2.936, 9.624, 8.362], [5.341, 8.984, 8.1], [10.031, 4.957, 6.04], [1.792, 1.195, 16.321], [1.696, 6.51, 6.188], [1.607, 2.278, 10.762], [4.15, 7.941, 10.36], [2.043, 1.317, 13.784], [3.284, 7.019, 8.224], [5.412, 4.876, 8.095], [7.102, 6.436, 12.973], [0.714, 1.973, 9.452], [6.422, 3.138, 14.583], [1.871, 3.975, 6.779], [4.634, 5.233, 10.761], [6.883, 3.196, 5.815], [4.562, 3.583, 10.886], [1.148, 0.441, 12.776], [3.531, 8.483, 6.088], [0.379, 3.023, 14.853], [0.426, 2.668, 5.054], [1.809, 2.217, 15.094], [5.512, 3.273, 8.21], [0.095, 1.511, 8.042], [10.004, 8.258, 9.17], [5.854, 7.164, 12.113], [10.264, 6.152, 10.924], [5.982, 0.84, 15.72], [6.562, 4.777, 5.685], [6.447, 6.957, 14.34], [8.577, 7.028, 12.695], [9.08, 9.641, 9.074], [9.449, 0.382, 7.944], [4.343, 6.039, 6.009], [8.344, 2.953, 5.207], [9.996, 6.183, 12.538], [5.269, 3.063, 12.251], [3.833, 6.218, 13.585], [0.892, 5.282, 6.88], [4.426, 1.811, 5.968], [4.299, 2.592, 7.391], [5.72, 2.302, 5.12], [7.256, 2.136, 23.36], [0.377, 3.185, 19.675], [2.003, 0.992, 23.78], [0.244, 8.787, 19.704], [3.755, 2.142, 23.36], [10.249, 6.105, 17.825], [10.047, 4.628, 16.128], [2.0, 6.246, 23.788], [0.253, 3.395, 21.781], [9.003, 8.685, 23.729], [9.023, 9.982, 20.159], [9.623, 0.45, 16.046], [4.15, 2.947, 19.568], [5.508, 0.992, 23.783], [4.568, 6.946, 19.334], [1.773, 7.451, 19.301], [0.184, 1.368, 18.386], [5.237, 5.628, 17.985], [8.501, 5.829, 15.882], [0.25, 5.921, 21.973], [3.751, 7.396, 23.358], [2.336, 0.737, 18.127], [9.004, 10.053, 22.251], [7.166, 0.308, 19.654], [7.267, 3.691, 19.604], [8.43, 8.002, 17.516], [3.228, 5.335, 15.279], [9.14, 4.431, 20.087], [9.001, 6.244, 23.79], [0.252, 2.138, 23.361], [5.504, 10.057, 22.255], [5.464, 4.544, 20.125], [5.503, 6.248, 23.787], [2.256, 2.126, 19.667], [2.725, 8.033, 14.906], [3.469, 9.443, 17.776], [7.256, 0.67, 21.962], [5.502, 3.434, 23.735], [9.004, 3.43, 23.743], [2.002, 10.059, 22.251], [2.0, 8.687, 23.724], [0.252, 8.647, 21.771], [7.254, 7.393, 23.36], [0.252, 0.674, 21.965], [9.003, 4.803, 22.268], [7.262, 3.393, 21.782], [5.499, 8.688, 23.73], [5.755, 7.39, 16.944], [3.754, 8.648, 21.771], [5.966, 1.952, 19.898], [1.859, 5.665, 18.279], [0.653, 3.932, 17.85], [7.036, 10.381, 13.323], [5.259, 2.718, 16.191], [8.853, 2.936, 16.829], [7.258, 8.642, 21.773], [3.752, 5.92, 21.974], [3.372, 6.574, 16.984], [3.756, 0.674, 21.967], [5.503, 4.808, 22.265], [2.005, 3.433, 23.735], [1.35, 5.462, 15.931], [8.524, 2.046, 19.342], [3.541, 4.441, 18.32], [0.251, 7.395, 23.357], [6.133, 3.485, 17.825], [3.732, 8.583, 19.674], [9.002, 0.987, 23.781], [9.282, 7.291, 19.939], [7.255, 5.92, 21.974], [2.0, 4.806, 22.264], [3.755, 3.396, 21.778], [7.315, 5.639, 18.584], [7.321, 7.264, 15.961], [8.339, 0.543, 12.197], [0.101, 9.321, 17.743], [9.515, 9.33, 16.395], [4.115, 8.296, 16.473], [8.777, 6.62, 18.517], [4.024, 1.776, 17.814], [5.515, 2.906, 9.756], [4.574, 7.808, 13.604], [10.068, 0.955, 12.902], [1.667, 4.717, 20.105], [9.983, 2.998, 13.022], [5.123, 9.085, 14.922], [3.118, 3.22, 15.247], [7.727, 9.14, 15.503], [7.051, 4.88, 12.634], [9.104, 1.504, 17.66], [1.964, 9.938, 20.011], [8.04, 2.469, 12.519], [5.443, 9.788, 20.049], [0.029, 8.476, 15.272], [7.81, 0.276, 17.764], [4.97, 4.815, 16.034]]}, "run_times": ["melt and quench of 2 cells with the learned potential PET-MAD, 64 runs (168 atoms): 2,579 to 6,578 s each on 4 vCPUs (AMD EPYC, Intel Xeon).", "r²SCAN relaxation, 128 runs (168 atoms): 126 to 1,663 s each on 16 vCPUs (AMD EPYC, Intel Xeon).", "HSE06 single point, 4 runs (168 atoms): 616 to 1,709 s each on 16 vCPUs (AMD EPYC, Intel Xeon)."]}